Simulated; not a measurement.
{"material": "amorphous Ge₃₈Sb₁₄Te₄₈", "family": "selector and phase-change alloys", "design": {"base": "Te", "second": "Ge", "second_percent": 38, "third": "Sb", "third_percent": 14, "fourth": null, "fourth_percent": 0}, "nominal_atomic_percent": {"Ge": 38.0, "Sb": 14.0, "Te": 48.0}, "method": "One cell of this glass, which learned potentials quenched from the melt and DFT then relaxed. One cell's values scatter about the glass's. The melts were cooled under a load, which was chosen to bring six trial glasses near their measured densities. So fast a quench leaves more disorder than a real glass has, and the composition may really crystallise or unmix. VASP then calculated the cells in r²SCAN+rVV10 at one k-point, without spin. A cell counts as relaxed if no force is over 0.15 eV/Å. A learned potential proposes how the ions follow a strain or a field, and directions in which it slides are pinned. That can leave one cell's modulus a fifth too high. The moduli are Voigt's averages, an upper bound. Neighbours are counted within 0.4 Å of the sum of their covalent radii but not across four-membered rings, and their means are over the atoms. The mean bond length averages each kind of bond's median. The formation energy is from the elements' crystals and molecules, whose runs had their own cutoff and k-meshes, with no correction. The electrons' responses are plain r²SCAN's. The spectrum is of independent electrons on a finer mesh, with the empty bands raised by HSE06's shift. Tauc's line is fitted where α is 100,000 to 400,000 per cm. The index is at 1550 nm, from that spectrum alone. The index leaves out the defects' absorption, below the Tauc gap or under 0.25 eV in r²SCAN. A nearly gapless cell's index can be a fifth from the others'.", "check_against_measurements": {"summary": "Against measurements on chalcogenide films and glasses, this method's mean error, and its root-mean-square error in a change, were: density 3% low and 4% (32 cases, and 1 with no value); Young's modulus 14% low and 20% (32 cases); index 7% high and 11% (18 cases); dielectric constant κ 4% high and 24% (8 cases, and 2 with no value); Tauc gap 22% low and 29% (27 cases). Over amorphous materials of all sorts, they were 1% high and 2% for 50 bond lengths, and 1% high and 13% for 53 coordination numbers. Between like materials the Tauc gap did no better than predicting no change. There were too few cases to judge dielectric constant κ. No formation energy or thermal conductivity was compared.", "properties": {"density": {"bar": "met", "least_change_taken_as_resolved": "10%"}, "Young's modulus": {"bar": "missed, with an error in a change of 20%, against a bar of 13% and 44% for predicting no change", "least_change_taken_as_resolved": "22%"}, "refractive index": {"bar": "missed, with an error in a change of 11%, against a bar of 3.5% and 22% for predicting no change", "least_change_taken_as_resolved": "13%"}, "mean bond length": {"bar": "missed, with an error in a change of 2.7% among films, against a bar of 2% and 22% for predicting no change", "least_change_taken_as_resolved": "4%"}, "mean coordination number": {"bar": "missed, with an error in a change of 13% (15% among films), against a bar of 10% and 69% for predicting no change", "least_change_taken_as_resolved": "17%"}}, "failed": {"Tauc gap, between like materials": "an error in a change of 29%, against a bar of 9% and 24% for predicting no change"}}, "atoms_in_the_cell": {"Ge": 38, "Sb": 14, "Te": 48}, "density_g_per_cm3": 5.725, "youngs_modulus_gpa": 32.83, "mean_coordination": 2.92, "mean_bond_length_angstrom": 2.737, "formation_energy_ev_per_atom": 0.063, "bulk_modulus_gpa": 24.513, "shear_modulus_gpa": 12.856, "failures": [], "structure_from_the_learned_potential": {"cubic_cell_side_angstrom": 14.528, "positions_angstrom": {"Ge": [[9.346, 3.83, 11.043], [4.989, 9.872, 13.057], [3.884, 13.483, 4.386], [11.153, 2.015, 7.191], [1.35, 2.093, 3.639], [8.198, 13.158, 6.135], [0.867, 13.283, 1.577], [8.021, 4.073, 1.571], [7.713, 14.302, 10.335], [9.332, 0.851, 12.317], [12.289, 7.889, 9.709], [7.493, 4.109, 7.491], [10.309, 14.479, 5.83], [8.417, 2.708, 3.696], [4.508, 3.562, 14.312], [12.77, 10.136, 5.723], [6.526, 9.904, 6.387], [6.578, 13.669, 8.014], [12.636, 13.524, 13.457], [8.755, 10.857, 6.735], [8.008, 2.23, 14.021], [5.243, 5.926, 0.21], [11.884, 3.096, 3.63], [2.999, 2.907, 10.166], [7.466, 12.352, 0.007], [1.308, 5.838, 3.554], [2.096, 9.396, 0.959], [4.294, 7.389, 4.753], [10.319, 9.819, 5.161], [8.122, 8.421, 2.671], [14.298, 4.958, 11.411], [14.041, 2.796, 0.368], [6.483, 6.811, 11.015], [10.865, 4.961, 13.533], [11.835, 1.317, 11.881], [4.76, 0.89, 7.841], [0.049, 13.805, 6.715], [1.455, 8.289, 3.114]], "Sb": [[2.395, 3.984, 12.561], [13.254, 5.799, 4.161], [12.18, 8.393, 14.133], [0.527, 12.975, 10.334], [3.819, 9.06, 9.275], [4.591, 0.214, 13.093], [9.446, 10.463, 9.253], [7.514, 6.465, 13.446], [4.659, 3.069, 2.701], [1.727, 6.081, 7.79], [0.022, 10.138, 13.545], [2.352, 12.829, 13.771], [7.392, 12.561, 3.578], [13.896, 7.246, 6.554]], "Te": [[10.014, 0.654, 3.266], [10.656, 8.134, 11.72], [2.996, 4.937, 5.363], [0.848, 3.535, 8.717], [2.624, 10.576, 11.398], [6.161, 12.529, 12.136], [9.957, 13.466, 14.053], [0.971, 11.548, 7.973], [9.95, 3.915, 5.505], [9.41, 7.437, 4.94], [4.065, 11.243, 0.894], [13.864, 0.832, 2.229], [12.21, 10.264, 8.448], [3.312, 7.577, 13.993], [4.832, 11.643, 7.486], [8.707, 2.083, 8.811], [9.727, 11.026, 2.862], [6.273, 1.938, 4.903], [10.116, 5.7, 1.526], [8.421, 5.933, 9.409], [5.766, 7.473, 6.982], [2.726, 0.651, 6.189], [6.429, 9.352, 10.356], [13.423, 5.846, 14.012], [6.58, 0.362, 0.806], [13.362, 8.453, 2.86], [11.963, 3.579, 10.38], [13.591, 2.73, 5.648], [11.361, 2.425, 14.33], [12.365, 12.886, 5.237], [3.299, 0.623, 2.262], [11.721, 6.081, 7.946], [0.212, 7.518, 10.502], [0.913, 1.545, 12.953], [12.799, 11.63, 11.583], [1.56, 12.126, 3.821], [10.031, 13.206, 9.591], [6.269, 3.255, 12.325], [5.954, 10.014, 3.818], [13.264, 11.715, 1.053], [7.542, 9.177, 14.213], [1.83, 4.135, 1.648], [6.245, 6.021, 2.663], [2.135, 8.974, 5.531], [3.367, 0.284, 10.097], [13.472, 0.383, 8.93], [4.89, 3.516, 8.36], [3.994, 6.309, 10.384]]}}, "structure_relaxed_by_dft": {"cubic_cell_side_angstrom": 14.536, "positions_angstrom": {"Ge": [[9.343, 3.881, 11.107], [4.928, 9.958, 13.028], [3.946, 13.459, 4.382], [11.374, 1.958, 7.273], [1.637, 2.119, 3.607], [8.222, 13.121, 6.142], [0.822, 13.243, 1.542], [7.954, 4.171, 1.782], [8.103, 14.402, 10.053], [9.298, 0.749, 12.19], [12.186, 7.817, 9.791], [7.486, 4.281, 7.543], [10.365, 14.454, 5.946], [8.536, 2.793, 3.891], [4.602, 3.728, 13.996], [12.737, 10.172, 5.694], [6.474, 9.944, 6.448], [6.643, 13.706, 8.001], [12.443, 13.531, 13.644], [8.76, 10.825, 6.764], [8.159, 2.551, 13.555], [5.322, 6.011, 0.287], [11.948, 3.004, 3.677], [2.996, 2.855, 10.159], [7.159, 12.559, 0.13], [1.254, 5.836, 3.542], [2.062, 9.421, 1.004], [4.078, 7.43, 4.772], [10.29, 9.842, 5.144], [8.06, 8.434, 2.741], [14.159, 4.917, 11.575], [14.062, 2.872, 0.488], [6.552, 6.882, 11.163], [10.796, 4.824, 13.62], [11.844, 1.176, 11.875], [5.316, 1.149, 7.186], [0.187, 13.767, 6.63], [1.447, 8.308, 3.177]], "Sb": [[2.305, 4.058, 12.564], [13.191, 5.869, 4.226], [11.918, 8.344, 14.219], [0.534, 12.951, 10.427], [3.855, 8.874, 9.28], [4.029, 0.081, 12.891], [9.518, 10.669, 9.301], [7.63, 6.638, 13.617], [5.264, 2.515, 1.786], [1.702, 6.09, 7.87], [14.322, 10.075, 13.678], [2.067, 12.552, 13.547], [7.245, 12.617, 3.626], [13.883, 7.252, 6.666]], "Te": [[10.153, 0.758, 3.362], [10.482, 8.089, 11.783], [2.9, 4.993, 5.438], [0.835, 3.504, 8.734], [2.498, 10.389, 11.462], [6.053, 12.652, 12.193], [9.702, 12.97, 13.455], [0.993, 11.522, 8.053], [10.107, 3.912, 5.69], [9.426, 7.414, 4.956], [3.982, 11.355, 0.811], [14.006, 0.905, 2.357], [12.242, 10.198, 8.518], [3.3, 7.562, 14.085], [4.858, 11.7, 7.626], [8.76, 2.212, 8.797], [9.632, 11.171, 2.915], [6.218, 2.0, 4.83], [10.069, 5.774, 1.537], [8.459, 6.006, 9.489], [5.654, 7.497, 7.0], [2.912, 0.6, 6.287], [6.425, 9.4, 10.385], [13.318, 5.862, 14.132], [7.216, 0.721, 0.802], [13.337, 8.453, 2.871], [11.923, 3.5, 10.387], [13.691, 2.517, 5.664], [11.363, 2.281, 14.371], [12.447, 12.9, 5.19], [3.357, 0.452, 2.107], [11.655, 6.019, 8.008], [0.088, 7.45, 10.626], [0.922, 1.63, 13.033], [12.713, 11.644, 11.701], [1.559, 12.154, 3.852], [10.428, 13.35, 9.225], [6.083, 2.982, 11.951], [5.885, 10.047, 3.859], [13.156, 11.682, 1.232], [7.492, 9.351, 14.328], [2.072, 4.159, 1.717], [6.216, 6.068, 2.835], [1.956, 8.992, 5.668], [3.332, 0.211, 10.135], [13.697, 0.381, 8.884], [4.828, 3.535, 8.243], [4.108, 6.255, 10.525]]}}, "run_times": ["melt and quench on a learned NEP in LAMMPS, and an anneal on PET-MAD-S 1.6, 6 runs (100 atoms): 837 to 1,148 s each on 4 vCPUs (AMD EPYC).", "r²SCAN+rVV10 relaxation in VASP, 6 runs (100 atoms): 635 to 1,486 s each on 16 vCPUs (AMD EPYC, Intel Xeon).", "r²SCAN response to a field in VASP, with no result, 3 runs: 57 to 142 s each on 16 vCPUs (AMD EPYC, Intel Xeon).", "r²SCAN+rVV10 elastic constants in VASP, 6 runs (100 atoms): 623 to 1,510 s each on 16 vCPUs (AMD EPYC, Intel Xeon).", "HSE06 levels in VASP, 4 runs (100 atoms): 139 to 294 s each on 16 vCPUs (AMD EPYC).", "r²SCAN optical spectrum in VASP, 4 runs (100 atoms): 544 to 696 s each on 16 vCPUs (AMD EPYC).", "r²SCAN response to a field in VASP (100 atoms): 3,075 s on 16 vCPUs (AMD EPYC).", "r²SCAN+rVV10 force constants in VASP (100 atoms): 872 s on 16 vCPUs (AMD EPYC)."]}